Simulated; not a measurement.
{"formula": "Ba3AlAs3", "space_group": "Cmce", "property": "lattice thermal conductivity", "of": {"temperature_K": 600}, "method": {"name": "the phonons' Boltzmann equation with three-phonon, four-phonon and isotope scattering, and wave-like tunnelling between branches, on forces from r²SCAN+rVV10", "program": "The DFT code, phono3py 4.13 and FourPhonon 1.3, with our own scripts for the force constants", "known_error": "In our test of r²SCAN near 300 K on 7 crystals with such strongly damped phonons, it was typically a factor of 1.4 from the measured value, and mostly too low."}, "notes": ["The conductivity is a mean over directions, for the perfect lattice as it is at 0 K, whether or not that survives to this temperature.", "The force constants were fitted to the forces in 50 randomly displaced supercells, with Born charges found by perturbation theory with r²SCAN.", "The strongest bonds set the cubic forces' share, which says little of a loosely held atom.", "The carriers' medians are weighted by the heat that each mode carries, and that of the free path needn't be the product of the other two. These medians follow whichever modes still carry the heat, so more scattering can raise them.", "Branches are counted from the lowest at each wavevector.", "The phonons' mesh has 210 wavevectors, and a listed mode's share of the heat is that of all its equivalent wavevectors together. The modes nearest Γ also stand for the longer waves that the mesh misses, so their shares, and those of the lowest frequencies, depend on the mesh.", "Tunnelling between branches is in the conductivity, and is left out of the shares of the heat and of the medians.", "An element's sites are numbered in the order in which the structure lists them.", "Wavevectors q are in the reciprocal axes of the conventional cell."], "caution": "Some of these results are doubtful; see the notes after them.", "values": {"conductivity_W_per_m_K": 0.63, "conductivity_by_axis_W_per_m_K": {"a": 0.63, "b": 0.61, "c": 0.66}, "isotopically_pure_conductivity_W_per_m_K": 0.63, "conductivity_in_100_nm_grains_W_per_m_K": 0.54, "conductivity_by_axis_within_one_100_nm_grain_W_per_m_K": {"a": 0.55, "b": 0.52, "c": 0.55}, "frequency_below_which_heat_is_carried_in_100_nm_grains_cm-1": {"50%": 31, "90%": 80}, "percent_of_heat_by_the_lowest_three_branches_in_100_nm_grains": 60, "lattice_thermal_diffusivity_mm2_per_s": 0.5, "isochoric_heat_capacity_MJ_per_m3_K": 1.26, "heat_carriers": {"median_free_path_nm": 15, "median_speed_km_per_s": 1.8, "median_lifetime_ps": 7.0, "percent_of_heat_capacity_that_carries_half_the_heat": 0.49}, "frequency_below_which_heat_is_carried_cm-1": {"50%": 26, "90%": 74}, "percent_of_heat_by_frequency_cm-1": {"0 to 10": 9, "10 to 20": 22, "20 to 30": 26, "30 to 40": 17, "40 to 50": 8, "50 to 60": 4, "60 to 70": 3, "70 to 80": 4, "80 to 90": 2, "90 to 100": 1, "over 100": 4}, "percent_of_heat_by_branch": {"1": 24, "2": 26, "3": 16, "4": 8, "5": 4, "6": 3, "7 to 84": 19}, "modes_that_carry_the_most_heat": [{"branch": 2, "at": "q = (0, 1/7, 0)", "equivalent_wavevectors": 2, "frequency_cm-1": 14, "speed_km_per_s": 1.9, "lifetime_ps": 51, "percent_of_heat": 4.3}, {"branch": 2, "at": "q = (0, 0, 1/5)", "equivalent_wavevectors": 2, "frequency_cm-1": 10, "speed_km_per_s": 1.9, "lifetime_ps": 77, "percent_of_heat": 4.1}, {"branch": 1, "at": "q = (1/3, 1/7, 0)", "equivalent_wavevectors": 4, "frequency_cm-1": 17, "speed_km_per_s": 1.9, "lifetime_ps": 26, "percent_of_heat": 3.1}, {"branch": 3, "at": "q = (0, 0, 1/5)", "equivalent_wavevectors": 2, "frequency_cm-1": 20, "speed_km_per_s": 4.0, "lifetime_ps": 13, "percent_of_heat": 3.1}, {"branch": 4, "at": "q = (0, 1/7, 1/5)", "equivalent_wavevectors": 4, "frequency_cm-1": 31, "speed_km_per_s": 3.5, "lifetime_ps": 7.2, "percent_of_heat": 3.0}, {"branch": 3, "at": "q = (1/3, 0, 1/5)", "equivalent_wavevectors": 4, "frequency_cm-1": 26, "speed_km_per_s": 3.2, "lifetime_ps": 9.3, "percent_of_heat": 2.8}, {"branch": 1, "at": "q = (0, 0, 1/5)", "equivalent_wavevectors": 2, "frequency_cm-1": 8, "speed_km_per_s": 1.6, "lifetime_ps": 66, "percent_of_heat": 2.5}, {"branch": 1, "at": "q = (1/3, 0, 1/5)", "equivalent_wavevectors": 4, "frequency_cm-1": 14, "speed_km_per_s": 1.9, "lifetime_ps": 24, "percent_of_heat": 2.5}], "heat_capacity_weighted_anharmonic_linewidth_percent_of_frequency": 5.2, "cubic_forces_at_classical_thermal_displacements_percent_of_harmonic": 29, "four_phonon_percent_of_heat_carrying_phonons_scattering": 10, "tunnelling_percent_of_conductivity": 30}, "structure": {"cell": {"a": 19.843, "b": 6.876, "c": 13.301}, "sites": [["Ba", "8f", 0, 0.1682, 0.1538], ["Ba", "16g", 0.1756, 0.1862, 0.87], ["Al", "8d", 0.4173, 0, 0], ["As", "8f", 0, 0.2043, 0.4046], ["As", "16g", 0.1564, 0.19, 0.6181]], "relaxed_in": "r²SCAN+rVV10", "starting_structure": "a measured one from the Crystallography Open Database"}, "ground_state": {"method": "r²SCAN+rVV10", "program": "dft", "energy_above_hull_meV_per_atom": 0, "magnetic_order": "none"}, "notes_on_the_results": {"notes": ["The conductivity would be 9% higher without four-phonon scattering, and unchanged in the relaxation-time approximation.", "Our own correction for the longest sound waves, which phono3py's mesh samples poorly, gives 12% of the conductivity.", "The grains' walls are taken to scatter every phonon. The conductivity in grains includes 0.19 W/(m K) of tunnelling, which was calculated again with the walls' scattering added to the modes' widths. The values by axis within one grain include tunnelling.", "Tunnelling isn't calculated again for the mean values without four-phonon scattering and with one isotope of each element, but is held at 0.19 W/(m K).", "By the fitted force constants, the lowest optical mode at Γ is 31 cm⁻¹, moving the atoms mostly along a, with 58% of its kinetic energy on Ba (31% on Ba2 and 27% on Ba1) and 38% on As (27% on As2 and 11% on As1); and the lowest mode of the waves that double the cell, at q = (0, 0, 1/2), is 19 cm⁻¹, moving the atoms mostly along a, with 63% of its kinetic energy on Ba (40% on Ba2 and 23% on Ba1) and 33% on As (23% on As2 and 10% on As1). Under 40 cm⁻¹ the fit can be off by tens of cm⁻¹, and can hide a weak instability. A mode can be low because its atoms are heavy, so these shares needn't show which atom is held most loosely.", "At 600 K its phonons are strongly damped. Heat then also shifts their frequencies, which is left out, and can change the value by a third or more.", "A separate calculation of its harmonic spectrum, by frozen waves, found no imaginary mode at its own wavevectors.", "The remaining notes are on the crystal's structure and ground state.", "Learned potentials relaxed some other structures of this formula and put them higher, and DFT didn't calculate them, so one may still be lower.", "At its size, the gap in r²SCAN+rVV10 is typically 20 to 40% too narrow, by our tests, and can be under half the real one."]}, "run_times": {"this_property": ["Drawing of randomly displaced supercells: 2 s on 4 vCPUs (Intel Xeon).", "r²SCAN+rVV10 single point, 54 runs: from 22 s (84 atoms, 3 k-points) to 3.0 min (140 atoms, 2×2×2 k-mesh) on 16 vCPUs (AMD EPYC), summing to 41 min.", "r²SCAN DFPT permittivity and Born charges with their ground state (28 atoms, 45 k-points, further k-points of its own for the field's response): 3.6 min on 16 vCPUs (AMD EPYC).", "phono3py and FourPhonon, phonon Boltzmann transport with three-phonon scattering and randomly sampled four-phonon processes, after a fit of force constants to given forces (28 atoms, 210 three-phonon q-points): 5.3 min on 16 vCPUs (AMD EPYC).", "Together these used 13 vCPU-hours."]}}